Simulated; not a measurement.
{"formula": "Li2Zr2CoIrSn2", "space_group": "P-4m2", "property": "refractive index and optical absorption", "method": {"name": "r²SCAN by independent particles, moved to HSE06's gap, without excitons, local fields, phonons or spin–orbit coupling", "program": "our DFT code", "known_error": "In our tests on 54 crystals with direct gaps over 1.2 eV, it missed the refractive index measured below the gap by 3% on average, while Abbe numbers were about a quarter too high, and absorption near the edge was often only half the measured."}, "notes": ["If p, d or f levels of Ir form a band edge, spin–orbit coupling mixes them, which can brighten a weak or forbidden transition, though not one that parity forbids, and can shrink the spread between polarisations.", "The onsets share the error of HSE06's gap. In our tests on eight compounds of Cr, Fe, Co or Ni without moments, HSE06's gap was always wider than the measured one, by 0.5 to 2.3 eV, about as much as it lay above plain r²SCAN's.", "Coordinates of k are in the reciprocal axes of the conventional cell.", "The remaining notes are on the crystal's structure and ground state.", "r²SCAN puts the magnetic metals Cr, Fe and Co too low in energy beside many of their compounds, so one that has been made can seem unstable, most of all where that element is among its competing phases.", "In an intermetallic compound, boride, carbide or silicide of a transition metal, the gap in r²SCAN can be too wide as well as too narrow."], "caution": "Some of these results are doubtful; see the notes after them.", "values": {"refractive_index_at_long_wavelengths": 4.04, "electronic_permittivity": 16.3, "refractive_index_at_589_nm": 5.57, "refractive_index_at_589_nm_by_polarisation": {"across c": 5.56, "along c": 5.59}, "birefringence_at_long_wavelengths": 0.019, "birefringence_at_589_nm": 0.028, "abbe_number": null, "onset_of_direct_absorption_at_1_per_μm_eV": 1.96, "onset_above_band_gap_eV": 0.57, "onset_of_direct_absorption_at_10_per_μm_eV": 2.17, "direct_absorption_at_589_nm_per_μm": 4.2, "efficiency_of_an_ideal_solar_cell_0.5_μm_thick_by_direct_absorption_percent": 15.3}, "structure": {"cell": {"a": 4.494, "c": 6.391}, "sites": [["Li", "1a", 0, 0, 0], ["Li", "1c", 0.5, 0.5, 0.5], ["Zr", "2g", 0, 0.5, 0.2434], ["Co", "1b", 0.5, 0.5, 0], ["Ir", "1d", 0, 0, 0.5], ["Sn", "2g", 0, 0.5, 0.7589]], "relaxed_in": "r²SCAN", "starting_structure": "a calculated one from the Open Quantum Materials Database"}, "ground_state": {"method": "r²SCAN", "program": "our DFT code", "energy_above_hull_meV_per_atom": 8, "magnetic_order": "none"}, "repeats": [{"of": "an absorption spectrum", "report": ["Where the record gives no value, any figure that this repeat has for it isn't a value either.", "Optical spectrum by independent particles, in VASP with r²SCAN, on the structure that r²SCAN relaxed in our DFT code, without excitons, local fields, phonons or spin–orbit coupling. It takes from our DFT code what the highest bands add to ε₁. VASP's own direct gap at our DFT code's k-point is 1.53 eV, against 1.53 in our DFT code. VASP's spectrum is moved to the first run's gaps in HSE06, which weren't repeated here. VASP's usual k-meshes left some of the spectrum's values unsettled, so they are all from a denser run.", "It gives: Kane energy of the transition across the least direct gap, 0.20 eV; photon energy at which absorption reaches 1 per μm, 1.97 eV; height of the onset of absorption above the band gap, 0.59 eV; absorption coefficient at 589 nm, 3.88 per μm; spread of the onset of absorption between polarisations, 0.14 eV; refractive index at 589 nm, 5.56; electronic permittivity by independent particles, 16.34; long-wave birefringence by independent particles, 0.020; limiting solar efficiency of a film 500 nm thick, 15.1%.", "What follows moves so much on a coarser k-mesh that VASP's result doesn't count as converged, and so it is set aside: birefringence at 589 nm, 0.023 (0.016 on the coarser)."]}], "notes_on_the_results": {"notes": ["Every transition is moved up by 0.38 eV, which makes the least direct gap 1.91 eV, as in HSE06. The band gap in HSE06 is 1.38 eV, and without phonons nothing is absorbed between the two.", "The transition across r²SCAN's least direct gap, at a point near k = (0.28, 0.28, 0), is weak: its Kane energy 2|p|²/m is 0.20 eV, as a mean over polarisations (0.30 across c and 0.00 along c). The first transition at that point whose mean Kane energy is 1 eV or more lies 1.09 eV higher.", "Some polarisation reaches 1 per μm at 1.94 eV, and at 2.09 eV all of them do, a spread of 0.15 eV. By axis, it is first reached at 1.94 eV across c and 2.09 eV along c.", "Up to 9 eV, the mean ε₂, smoothed by 0.1 eV, has a peak of 32 at 3.2 eV.", "Light of 589 nm lies above the direct gap, so the index there is the real part of a complex one, which we haven't tested and which can change fast with the wavelength. The mean index rises by 0.4714 from 656 to 486 nm, for an Abbe number of 9.7, which doesn't count, since the crystal absorbs at or near those wavelengths.", "Sunlight (AM1.5G) offers 33.5 mA/cm² above the band gap of 1.38 eV, of which a film 500 nm thick on a mirror, with no reflection at its front, absorbs 15.6 by direct transitions. With only the radiative loss of a perfect absorber with that gap, a film's efficiency would be 15.3%. With so indirect a gap a real film also absorbs with a phonon's help, as silicon does, and could be far more efficient."]}, "run_times": {"this_property": ["Our DFT code, HSE06 single point with band energies (8 atoms, 108 k-points, bands at 8 k-points): 11 s on 16 vCPUs (AMD EPYC).", "Our DFT code, r²SCAN single point with independent-particle optics (8 atoms, 150 k-points, 75-point k-mesh for the optics, 94 bands, k·p interpolation between the k-points): 59 s on 4 vCPUs (Intel Xeon).", "Our DFT code, r²SCAN single point with independent-particle optics (8 atoms, 150 k-points, 1 k-point for the optics, 33 empty bands): 23 s on 4 vCPUs (Intel Xeon).", "Together these used 8.4 vCPU-minutes."]}}